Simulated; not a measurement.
{"formula": "YScNi4", "space_group": "F-43m", "property": "orbital make-up of the electronic states", "method": {"name": "r²SCAN, with Löwdin's projections of the states", "program": "our DFT code", "known_error": "In our tests on 61 crystals, our DFT code and VASP agreed within 0.05 eV on a centre and 1 point on a share nine times in ten, but another choice of orbitals often changes a share by 10 to 60% of itself, and typically moves a centre by 0.1 eV, or by 0.3 for an early metal's d and 0.7 for a metal's p."}, "notes": ["Our DFT code projects the states on free atoms' orbitals, made orthogonal by Löwdin's method, and our own script averages over energy, so counts and shares are approximate.", "A shell's centre is the mean energy of the middle 80% of its filled states, over all its element's atoms, and its marks are the means around their 10% and 90% points. Its count includes its share of the bonds, so a formally empty shell has one too.", "Energies are from the Fermi level, and states are counted down to −12 eV, or −17 for Y 4d and Sc 3d. A shell may have gaps between its marks, so its centre is a mean and needn't be a level. Weight in a distant band can pull a mark far out, and the centre too.", "Densities of states are of both spins, and are converged to about 5%, except beside narrow peaks and in dips. Those at the Fermi level are averaged over about 0.1 eV, so beside a steep edge they take in its tail.", "The rest of the states lies in shells that aren't named, such as most elements' outer s, or in no orbital, as between the atoms. Most metals' empty p shells aren't projected on, so their neighbours' counts and shares take in part of that weight.", "The d shells of Y and Sc are wide enough to take in part of the neighbours' states, so their weight in the filled states and at the Fermi level can be too high."], "structure": {"cell": {"a": 6.989}, "sites": [["Y", "4a", 0, 0, 0], ["Sc", "4c", 0.25, 0.25, 0.25], ["Ni", "16e", 0.6242, 0.6242, 0.6242]], "relaxed_in": "r²SCAN", "starting_structure": "a calculated one from the Alexandria database"}, "values": {"filled_shells": {"Y 4d": {"electrons_per_atom": 2.5, "centre_eV": -2.67, "lower_mark_eV": -4.7, "upper_mark_eV": -0.6}, "Sc 3d": {"electrons_per_atom": 1.9, "centre_eV": -2.31, "lower_mark_eV": -4.3, "upper_mark_eV": -0.5}, "Ni 3d": {"electrons_per_atom": 8.9, "centre_eV": -2.02, "lower_mark_eV": -3.4, "upper_mark_eV": -0.8}}, "states_at_the_fermi_level_per_eV_per_atom": 0.5, "mean_states_per_eV_per_atom_in_ranges_from_the_fermi_level": {"−1.5 to 0 eV": 1.52, "−0.3 to 0 eV": 0.67, "0 to 0.3 eV": 0.63, "0 to 1.5 eV": 1.0}, "shares_at_the_fermi_level_percent": {"Ni 3d": 50, "Sc 3d": 16, "Y 4d": 10, "the rest": 24}, "states_at_the_fermi_level_per_eV_per_atom_of_its_element": {"Y 4d": 0.31, "Sc 3d": 0.47, "Ni 3d": 0.38}}, "ground_state": {"method": "r²SCAN", "program": "our DFT code", "energy_above_hull_meV_per_atom": 13, "magnetic_order": "none"}, "notes_on_the_results": {"notes": ["Within 1.5 eV of the Fermi level the density of states, per eV and atom and averaged over about 0.1 eV, is highest (3.35) at −1.20 eV. It stays above half of that from −1.43 to −1.07 eV. Within 1.5 eV of the Fermi level it is lowest (0.46) at −0.05 eV."]}, "run_times": {"this_property": ["Our DFT code, r²SCAN single point with density of states (6 atoms, 9×9×9 k-mesh, 16×16×16 k-mesh for the density of states): 29 s on 4 vCPUs (AMD EPYC)."]}}